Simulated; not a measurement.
{"formula": "WFe3", "space_group": "Fm-3m", "property": "band gap", "method": {"name": "HSE06, without phonons or spin–orbit coupling", "program": "dft", "known_error": "In our tests HSE06 closed several narrow gaps, of up to 0.3 eV, and an optical one of 0.75 eV. A zero can also be false where the real crystal has a lower symmetry."}, "notes": ["The remaining notes are on the crystal's structure and ground state.", "r²SCAN puts the magnetic metals Cr, Fe and Co too low in energy beside many of their compounds, so one that has been made can seem unstable, most of all where that element is among its competing phases.", "r²SCAN can give a metal moments that are too large, or that the real one lacks, and can choose the wrong order."], "structure": {"cell": {"a": 5.855}, "sites": [["W", "4a", 0, 0, 0], ["Fe", "4b", 0.5, 0.5, 0.5], ["Fe", "8c", 0.25, 0.25, 0.25]], "relaxed_in": "r²SCAN", "starting_structure": "a calculated one from the Open Quantum Materials Database"}, "values": {"band_gap_eV": 0.0}, "ground_state": {"method": "r²SCAN", "program": "dft", "energy_above_hull_meV_per_atom": 118, "band_gap_eV": 0.0, "band_gap_with_spin_orbit_eV": 0.0, "magnetic_order": "ferromagnetic"}, "notes_on_the_results": {"notes": ["Neither spin has a gap at the Fermi level in HSE06."]}, "run_times": {"this_property": ["HSE06 single point with band energies (4 atoms, 7×7×7 k-mesh, bands at 9 k-points, spin-polarised): 15 s on 16 vCPUs (AMD EPYC).", "HSE06 single point (4 atoms, 7×7×7 k-mesh, spin-polarised): 10 s on 16 vCPUs (AMD EPYC).", "Together these used 6.7 vCPU-minutes."]}}